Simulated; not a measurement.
{"formula": "FeNi", "space_group": "Pmmn", "property": "electric field gradients and quadrupole couplings", "method": {"name": "r²SCAN", "program": "our DFT code", "known_error": "In our tests on 74 crystals, none a known magnet or with a U, 83 quadrupole couplings lay typically 10% from the measured ones, but small ones can be far off, and in four salts with nearly degenerate d orbitals Fe's Mössbauer splittings were mostly 1.6 to 3 times too large."}, "notes": ["The gradients are for atoms at rest. Vzz is the tensor's principal value of largest size. A coupling is the size of eQVzz/h, for the isotope's tabulated quadrupole moment Q (Stone, IAEA, INDC(NDS)-0833, 2021).", "The gradient at Ni is less sure than the known error says. In our repeats of gradients over 0.3 × 10²¹ V/m² that passed our other checks, our DFT code's and VASP's sizes differed by over a quarter at 17 of 48 sites of Ni and 12 of 44 of Ir, against 4% of all others.", "The gradients are those of the magnetic state, whose order, uneven filling of the orbitals or slight distortion can give a site a gradient or an asymmetry that the structure's symmetry forbids. Where it makes a site's atoms differ, the largest is given. An NQR line leaves out the hyperfine field of that order, which would split it.", "The remaining notes are on the crystal's structure and ground state.", "r²SCAN puts the magnetic metals Cr, Fe and Co too low in energy beside many of their compounds, so one that has been made can seem unstable, most of all where that element is among its competing phases.", "r²SCAN can give a metal moments that are too large, or that the real one lacks, and can choose the wrong order."], "caution": "Some of these results are doubtful; see the notes after them.", "structure": {"origin_choice": 2, "cell": {"a": 2.602, "b": 3.275, "c": 5.281}, "sites": [["Fe", "2a", 0.25, 0.25, 0.1371], ["Ni", "2a", 0.25, 0.25, 0.6261]], "relaxed_in": "r²SCAN", "starting_structure": "a calculated one from the Alexandria database"}, "values": {"sites": {"Fe": {"Vzz_1e21_V_per_m2": 0.52, "asymmetry": 0.9}, "Ni": {"Vzz_1e21_V_per_m2": 2.7, "asymmetry": 0.97, "Vzz_axis": "along a (towards a neighbouring Ni)", "isotope": "61Ni", "quadrupole_coupling_size_MHz": 10.6, "highest_NQR_line_MHz": 6.05}}}, "ground_state": {"method": "r²SCAN", "program": "our DFT code", "energy_above_hull_meV_per_atom": 62, "magnetic_order": "ferromagnetic"}, "notes_on_the_results": {"notes": ["By Löwdin's projections, Ni's d orbitals hold 8.82 electrons, and dxy + dx²−y² − (dxz + dyz)/2 − dz² is +0.08, with z along the axis of Vzz. These counts move charge from anions to cations, so they compare only between sites with like neighbours, and to about 0.03 electron. A positive imbalance makes Vzz more positive, but uneven p orbitals, which aren't counted, often outweigh it.", "At Fe, a coarser mesh of k-points may change the gradient by up to a quarter, or by 0.04 × 10²¹ V/m² where it is small.", "Where the asymmetry is near 1, Vzz's sign and axis say little.", "The remaining notes are on the crystal's structure and ground state.", "The crystal lies 62 meV per atom above another structure of this formula, a measured one (COD 9010017) in space group P4/mmm."]}, "run_times": {"this_property": ["Our DFT code, r²SCAN single point with electric field gradients, 2 runs (4 atoms, spin-polarised): 55 s (8,602 k-points) and 2.8 min (21,600 k-points) on 16 vCPUs (AMD EPYC).", "Our DFT code, r²SCAN single point (4 atoms, 4,536 k-points, spin-polarised): 40 s on 16 vCPUs (AMD EPYC).", "Together these used 70 vCPU-minutes."]}}